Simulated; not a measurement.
{"formula": "Ba3Sb2P", "space_group": "P-62m", "property": "Seebeck coefficient against doping and temperature", "of": {"carriers": "holes"}, "method": {"name": "Boltzmann equation at a constant relaxation time, on r²SCAN's bands with spin–orbit coupling and without rVV10", "program": "The DFT code and BoltzTraP2 26.3.1", "known_error": "In our tests on 18 doped crystals with gaps under 1 eV in r²SCAN, it missed 76 measured coefficients by 24 μV/K in the median, and nine in ten by under 100."}, "notes": ["BoltzTraP2 interpolated the bands from 219 k-points that symmetry leaves distinct, and misses further points near the edges by about 1 meV.", "The undoped values hang on the gap, and the coefficient above all on the assumption that electrons and holes have the same relaxation time. At 300 K they hold only for a perfect crystal, since a real one's defects can outnumber so few carriers.", "Each mass is that of one parabolic band with as many holes and the same conductivity or Seebeck coefficient. Those are of the holes alone, and count the undoped crystal's own among them.", "The values without an axis are for grains of all orientations side by side.", "While one sign of carrier conducts, the coefficient depends on how the relaxation time changes with energy, and not on its length. The second set of values has scattering in proportion to the density of states, which in doped crystals missed measurements by more, nearly always falling short, and sometimes had the wrong sign.", "The highest power factor is sought among the dopings of 10¹⁷ to 10²¹ per cm³ that give the coefficient the carriers' own sign, and leave the Fermi level within 0.5 eV of the gap.", "Doping only moves the Fermi level in the static crystal's bands, which is crude at 10²¹ per cm³. Phonon drag and polarons are left out, and whether the crystal can be so doped or so heated isn't calculated.", "The remaining notes are on the crystal's structure and ground state.", "Without spin–orbit coupling, a narrow gap in r²SCAN+rVV10 of a compound of Sb, Te, Hg or Tl can be too wide as well as too narrow.", "With spin–orbit coupling a gap in r²SCAN+rVV10 is usually too narrow, so it needn't be nearer the real one than the gap without."], "caution": "Some of these results are doubtful; see the notes after them.", "values": {"net_doping_per_cm3": [1e+18, 1e+19, 1e+20, 1e+21], "seebeck_coefficient_microvolt_per_K": {"300 K": [442, 249, 93, 21], "600 K": [-148, 302, 165, 49], "900 K": [-269, -145, 194, 81]}, "seebeck_coefficient_with_scattering_by_density_of_states_microvolt_per_K": {"300 K": [380, 191, 43, -32], "600 K": [-100, 241, 94, -37], "900 K": [-201, -102, 120, -15]}, "seebeck_coefficient_by_axis_microvolt_per_K": {"a": {"300 K": [439, 246, 89, -7], "600 K": [349, 331, 153, 24], "900 K": [197, 265, 204, 59]}, "c": {"300 K": [444, 252, 97, 34], "600 K": [-279, 282, 174, 61], "900 K": [-329, -238, 188, 92]}}, "conductivity_over_relaxation_time_1e18_per_ohm_m_s": {"300 K": [0.041, 0.4, 3.4, 14], "600 K": [0.13, 0.33, 2.8, 12], "900 K": [1.0, 0.85, 2.1, 10]}, "conductivity_over_relaxation_time_by_axis_1e18_per_ohm_m_s": {"a": {"300 K": [0.028, 0.27, 2.3, 6.4], "600 K": [0.042, 0.21, 1.8, 6.1], "900 K": [0.18, 0.24, 1.2, 5.2]}, "c": {"300 K": [0.066, 0.65, 5.7, 29], "600 K": [0.32, 0.57, 4.7, 25], "900 K": [2.8, 2.1, 3.8, 21]}}, "undoped_seebeck_coefficient_microvolt_per_K": {"300 K": -439, "600 K": -313, "900 K": -280}, "undoped_seebeck_coefficient_with_scattering_by_density_of_states_microvolt_per_K": {"300 K": -422, "600 K": -240, "900 K": -210}, "undoped_seebeck_coefficient_by_axis_microvolt_per_K": {"a": {"300 K": 334, "600 K": 248, "900 K": 185}, "c": {"300 K": -593, "600 K": -402, "900 K": -335}}, "undoped_conductivity_over_relaxation_time_1e18_per_ohm_m_s": {"300 K": 0.0012, "600 K": 0.16, "900 K": 1.1}, "undoped_conductivity_over_relaxation_time_by_axis_1e18_per_ohm_m_s": {"a": {"300 K": 0.00029, "600 K": 0.032, "900 K": 0.17}, "c": {"300 K": 0.003, "600 K": 0.41, "900 K": 2.9}}, "undoped_carriers_of_each_sign_per_cm3": {"300 K": 7000000000000000.0, "600 K": 1.1e+18, "900 K": 9.1e+18}, "fermi_level_below_the_valence_band_top_eV": {"300 K": [-0.07, 0.0, 0.1, 0.31], "600 K": [-0.17, -0.08, 0.06, 0.28], "900 K": [-0.2, -0.16, 0.0, 0.24]}, "conductivity_mass_in_electron_masses": {"300 K": [0.69, 0.7, 0.83, 2.0], "600 K": [0.88, 0.9, 1.0, 2.3], "900 K": [1.3, 1.3, 1.4, 2.7]}, "seebeck_mass_in_electron_masses": {"300 K": [0.67, 0.68, 0.72, 0.71], "600 K": [0.73, 0.73, 0.76, 0.83], "900 K": [0.82, 0.83, 0.85, 0.94]}, "highest_power_factor_over_relaxation_time_1e10_W_per_m_K2_s": {"300 K": 3.2, "600 K": 7.5, "900 K": 10}, "doping_at_that_power_factor_per_cm3": {"300 K": 4e+19, "600 K": 1e+20, "900 K": 3e+20}, "seebeck_coefficient_at_that_power_factor_microvolt_per_K": {"300 K": 140, "600 K": 155, "900 K": 151}, "gap_of_these_bands_eV": 0.39}, "structure": {"cell": {"a": 8.974, "c": 6.753}, "sites": [["Ba", "3f", 0.2897, 0, 0], ["Ba", "3g", 0.6623, 0, 0.5], ["Sb", "4h", "1/3", "2/3", 0.2134], ["P", "2e", 0, 0, 0.3303]], "relaxed_in": "r²SCAN+rVV10", "starting_structure": "a calculated one from the Open Quantum Materials Database"}, "ground_state": {"method": "r²SCAN+rVV10", "program": "dft", "energy_above_hull_meV_per_atom": 28, "magnetic_order": "none"}, "notes_on_the_results": {"notes": ["The undoped crystal's own electrons and holes change the coefficient by 10 μV/K or more up to 10¹⁹ per cm³ at 600 K and up to 10²⁰ at 900 K, and the second set's often at heavier doping and lower temperature too. Those values, of which some even have their sign reversed, hang on the gap, and on giving electrons and holes the same relaxation time. r²SCAN usually makes a gap too narrow. HSE06 gives these bands a gap of 0.62 eV.", "The bands have a gap of 0.39 eV, against a gap of 0.53 eV without spin–orbit coupling.", "Within 0.3 eV of their top, the valence bands have maxima at Γ (one valley)."]}, "run_times": {"this_property": ["r²SCAN single point, 2 runs (12 atoms): 12 s (36 k-points) and 23 s (150 k-points) on 4 vCPUs (AMD EPYC).", "r²SCAN single point with band energies (12 atoms, 80 k-points, bands at 35 k-points): 14 s on 16 vCPUs (AMD EPYC).", "r²SCAN single point with band energies (12 atoms, 80 k-points, bands at 6 k-points): 18 s on 4 vCPUs (AMD EPYC).", "r²SCAN+SOC single point with band energies, 4 runs (12 atoms, 80 k-points): from 41 s (bands at 20 k-points) to 1.8 min (bands at 77 k-points) on 16 vCPUs, summing to 4.9 min.", "BoltzTraP2, band interpolation and Boltzmann transport (12 atoms, 22 bands, 219 irreducible k-points): 10 s on 4 vCPUs (Intel Xeon).", "BoltzTraP2, band interpolation and search for valleys (12 atoms, 22 bands, 219 irreducible k-points): 6 s on 4 vCPUs (Intel Xeon).", "Together these used 87 vCPU-minutes."]}}